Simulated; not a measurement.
{"formula": "Mg2SnSiP4", "space_group": "I-4", "property": "point defect", "of": {"defect": "Sn on Mg's site", "site": ["Mg", "2a", 0, 0, 0]}, "method": {"name": "HSE06 supercell at one k-point, with the atoms held where r²SCAN left them after a search in PBEsol, and corrected for its size", "program": "VASP 6.6.1, with our DFT code for the band gap and the permittivities, and pydefect 0.10.1 for the correction", "known_error": "This sort of defect wasn't checked systematically, but donors' levels deeper than 0.1 eV were 0.3 eV from measured ones on average, and anion vacancies' 0.5 eV."}, "notes": ["Charges from +2 to 0 were calculated, in a supercell of 48 atoms whose images lie 10.7 Å apart. There, at one mean-value k-point, away from Γ, VASP relaxed nine defect structures with PBEsol, and then, with r²SCAN, the best at each charge that the defect held. A relaxation stops, often at its first step in the second functional, once it is predicted to gain under 4 meV more in the first or 8 meV in the second, and that gain is counted. One that runs out of steps may have up to 50 meV left. The size correction (after Kumagai and Oba) uses a static permittivity of 10.3 to 10.9 by axis. Of two sites it is on the one that is lowest at a charge of +2, by 0.13 eV in PBEsol. Its other charges were started only there, and on another site its levels may differ.", "VASP then ran HSE06 on four of the defect's structures and on the perfect cell, with the atoms held. Those are the states that were stable in r²SCAN or might become so, and the hybrid hasn't tested any other charge. The valence-band top is the perfect cell's highest level, moved by r²SCAN's step from its k-point to the true top, and the gap of 2.3 eV is HSE06's by our DFT code. These values leave out spin–orbit coupling, which hardly changes the ground state's gap.", "Only the nearest neighbours are listed, so longer bonds may be left out.", "The remaining notes are on the crystal's structure and ground state.", "The gap in r²SCAN is typically 20 to 30% too narrow, by our tests."], "caution": "Some of these results are doubtful; see the notes after them.", "values": {"host_band_gap_eV": 2.34, "stable_charges": [2, 1, 0], "further_charges_may_be_stable": true, "transition_levels": [{"charges": "+2/+1", "above_valence_band_eV": 1.64, "below_conduction_band_eV": 0.71}, {"charges": "+1/0", "above_valence_band_eV": 1.81, "below_conduction_band_eV": 0.53}]}, "structure": {"cell": {"a": 5.8, "c": 10.888}, "sites": [["Mg", "2a", 0, 0, 0], ["Mg", "2c", 0, 0.5, 0.25], ["Sn", "2b", 0, 0, 0.5], ["Si", "2d", 0, 0.5, 0.75], ["P", "8g", 0.2287, 0.273, 0.8661]], "relaxed_in": "r²SCAN", "starting_structure": "a calculated one from the Open Quantum Materials Database"}, "ground_state": {"method": "r²SCAN", "program": "our DFT code", "energy_above_hull_meV_per_atom": 4, "magnetic_order": "none"}, "notes_on_the_results": {"notes": ["As the Fermi level rises through the gap, the defect's charge goes from +2 to +1, then 0. (+2/+1) lies 1.64 eV above the valence-band top and 0.71 eV below the conduction-band bottom. (+1/0) lies 1.81 eV above the valence-band top and 0.53 eV below the conduction-band bottom. No negative state was found to be stable in the gap.", "Counting from the valence-band top, the study from r²SCAN's energies, in the same gap, has (+2/+1) at 1.40 eV; (+1/0) unsettled at 1.97 eV. That study's energy at a charge of +1 isn't plain r²SCAN's, whose self-interaction tends to spread a carrier. The trapped electron's energy is taken from its orbital, as calculated in the same structure without that carrier. Not all of that study's levels are settled.", "At a charge of +2, it has 4 P at 2.56 Å, where Mg had 4 P at 2.53 Å. At a charge of +1, with one unpaired electron and 70% of the atoms' spin on one Sn and three P, it has 4 P at 2.64 Å, where Mg had 4 P at 2.53 Å. At a charge of 0, it has 4 P at 2.64 to 2.77 Å, where Mg had 4 P at 2.53 Å, and lies 0.5 Å off the site.", "With self-interaction taken out, the study in r²SCAN traps an electron 0.94 eV from the conduction-band bottom, at a charge of +1. Methods can differ by half an eV or more on such a carrier, even on one structure.", "No run was made at a negative charge, since the search stops where PBEsol shows no level of the defect's own for more electrons, so such a state isn't ruled out.", "The charge +1 is stable by only 0.09 eV, which is within this method's error, so it may not be stable at all."]}, "run_times": {"this_property": ["Our DFT code, r²SCAN single point (8 atoms, 4×4×4 k-mesh): 6 s on 4 vCPUs (AMD EPYC).", "Our DFT code, HSE06 single point with band energies (8 atoms, 4×4×4 k-mesh, bands at 2 k-points): 41 s on 16 vCPUs (AMD EPYC).", "Our DFT code, r²SCAN single point with band energies (8 atoms, 5×5×5 k-mesh, bands at 4 k-points): 9 s on 4 vCPUs (AMD EPYC).", "Our DFT code, r²SCAN DFPT Γ-point phonons, permittivity and Born charges with their ground state (8 atoms, 75 k-points, further k-points of its own for the field's response): 23 s on 16 vCPUs (AMD EPYC).", "pydefect, finite-size charge corrections, 13 runs: 2 to 4 s each on 4 vCPUs (AMD EPYC), summing to 33 s.", "Its runs, timed or not, include those on the perfect crystal, and the semilocal search for the defect's structures."]}}